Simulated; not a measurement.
{"formula": "Zr6MnS2", "space_group": "P-62m", "property": "magnetocrystalline anisotropy and orbital moments", "method": {"name": "r²SCAN with spin–orbit coupling, in the projected form, by second variation, summed by tetrahedra", "program": "dft", "known_error": "On 20 ferromagnetic metals in our tests, given their measured structures and orders, it had the measured easy direction for 16 and the anisotropy constant within a factor of two for 10, but another order can reverse its sign. r²SCAN has no unique form for spins that can tilt. On 60 random magnets with small cells, in the DFT code but with smearing, older PAW data and coarser k-meshes, the spin–orbit part in its multicollinear form, which we trust less, differed from the projected form's by a median of 21%, and had the other sign for 6. In the projected form, second variation came within 10% of self-consistent runs for 56 of the 58 of those that had both."}, "notes": ["The anisotropy is for 0 K, and includes the dipolar energy. We haven't tested the orbital moments against measurements.", "An element's sites are numbered as they come in the structure.", "The remaining notes are on the crystal's structure and ground state.", "r²SCAN can give a metal moments that are too large, or that the real one lacks, and can choose the wrong order."], "structure": {"cell": {"a": 7.317, "c": 3.625}, "sites": [["Zr", "3f", 0.4208, 0, 0], ["Zr", "3g", 0.7475, 0, 0.5], ["Mn", "1a", 0, 0, 0], ["S", "2d", "1/3", "2/3", 0.5]], "relaxed_in": "r²SCAN", "starting_structure": "a calculated one from the Alexandria database"}, "values": {"anisotropy_constant_MJ_per_m3": 0.054, "anisotropy_energy_meV_per_magnetic_atom": 0.056, "easy_axis": "[120]", "hard_axis": "a", "direction_is_clear_of_the_k_point_error": true, "orbital_moments_μB": {"spins along [120]": {"Zr1": -0.001, "Zr2": -0.005, "Mn": 0.002}, "spins along c": {"Zr1": -0.003, "Zr2": -0.006, "Mn": 0.002}}}, "ground_state": {"method": "r²SCAN", "program": "dft", "energy_above_hull_meV_per_atom": 117, "magnetic_order": "antiferromagnetic"}, "notes_on_the_results": {"notes": ["In the calculated order, spins are parallel out to 7.25 Å, and opposed in 2/3 of the Mn–Mn pairs at 7.32 Å and in 2/3 at 8.17 Å. The real crystal's pattern can be another.", "Spin–orbit coupling is added to the collinear state by second variation. In r²SCAN the spin moments within atomic spheres are Zr1 ±0.04 and 0.00; Zr2 ±0.12; Mn ±2.40 μB.", "The easiest direction is [120]. Spins along c cost 0.056 meV per magnetic atom more, and along a, the hardest, 0.061. The barrier between the first two is K = 0.054 MJ/m³, to within about 0.016 from the k-points and how they are summed. The order has less symmetry than the crystal, and this is for the domain whose spins are reversed by the shortest step along [110] and kept by that along a.", "In meV per magnetic atom, the energy along c less that along [120] is made of +0.090 from spin–orbit coupling in second variation with smearing, −0.023 from removing the smearing and −0.011 from the dipolar fields between the atoms (without a sample's shape). Half the change in each element's spin–orbit energy is Zr +0.039, Mn +0.044, S +0.003. That splits what two elements cause together equally between them, and would add up to the first part if second order were exact.", "Orbital moments are means over a site's atoms, projected on orthogonalised (Löwdin) atomic orbitals, in second variation, and positive where parallel to the atom's spin.", "The dipolar part is summed over the spin density of the run without spin–orbit coupling. It leaves out each atom's field on itself, taking an atom to be all the points that lie nearest to it. With touching spheres as the atoms, it would be −0.007 meV per magnetic atom, in place of −0.011.", "In its projected form, r²SCAN sees the spin density only along the direction that is being tested, so a tilt of the spins away from that direction has no exchange field.", "The finest k-mesh has 1,200 points. The directions' energies are summed on it by tetrahedra, which have no smearing but converge more slowly with the k-mesh. The density, the spin and orbital moments and the elements' shares have a Gaussian smearing of 0.1 eV. The PAW data and the cutoff, of 528 eV, are the defaults of the DFT code."]}, "run_times": {"this_property": ["r²SCAN single point (18 atoms, 150 k-points, spin-polarised): 51 s on 8 vCPUs (Intel Xeon).", "NumPy and SciPy, dipolar sum over the spin density: 5 s on 8 vCPUs (Intel Xeon).", "r²SCAN single point with force-theorem magnetic anisotropy, continued from the converged state (18 atoms, 150 k-points, 1,200-point k-mesh for the non-self-consistent bands, spin-polarised): 9.3 min on 8 vCPUs (Intel Xeon).", "Together these used 82 vCPU-minutes."]}}